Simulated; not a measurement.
{"material": "amorphous SiO₂/largely crystalline HfO₂ with an oxide layer of Al", "family": "dipole layers between amorphous silica and largely crystalline hafnia", "design": {"dopant": "Al", "codopant": null, "share": 50}, "added_cations_1e14_per_cm2": {"Al": 7.26}, "method": "Learned potentials made this structure. NEP89 quenched the two films, and PET-MAD relaxed them, and then, with every mass set to 25 u, melted the middle of the stack at 5000 K, held it at 3200 K for 4.5 ps, cooled it to 1400 K in 9 ps and then to 100 K, and relaxed it. r²SCAN at 500 eV (PAW, Γ point, dipole correction) then relaxed it for up to 12 steps, towards 0.12 eV/Å. Atoms tagged 0 stayed where the potentials put them, and those tagged 2 moved as one body. The undoped stacks' and crystalline oxides' values were calculated beforehand in the DFT code, with the same PAW files. A threshold shift is the vacuum step of a blank, which is the same stack with a layer of HfO₂, less this stack's.", "check_against_measurements": "This method missed its check: for six elements, differences between mean shifts were 0.32 V off, where 0.25 was allowed and predicting no change gives 0.44. That supports a large change's direction, and not its size. The other quantities are unchecked. Measured with Al alone, in other stacks: +40 mV for each 10¹⁴/cm² (Suarez-Segovia et al., IEEE Electron Device Letters), and +0.12 V for 0.56 nm of its oxide (Zheng et al., IEEE Transactions on Electron Devices, 2022).", "limits": "There is no silicon channel, gate metal or fixed charge, and the layer was put at the interface by hand. The potentials have no explicit long-range electrostatics. PET-MAD's energies favour large dipoles more than r²SCAN's do, so it probably exaggerates differences between layers. The slab's free faces can set its gap. The melt's height is fixed by an assumed volume for each oxide, which the added thickness mostly repeats.", "note": "This is one small glass. Its step scatters from glass to glass by 0.6 to 1.2 V, depending on the layer, so only the mean of many is a prediction. A state's shares are as the DFT code divides it among the atoms, and another division would give other shares.", "zero_of_the_shifts": "The blank only adds HfO₂ to HfO₂, which should shift nothing, yet its vacuum step lies 0.26 ± 0.05 V from that of the stack with no layer, for an unknown cause. So the zero of these shifts is unsure by about that much, and those from the blank were mostly more negative than the measured ones.", "threshold_shift_of_all_cells_V": {"mean": 0.183, "standard_error": 0.08, "cells": 128, "mean_from_the_stack_with_no_layer": 0.448}, "r2SCAN": {"vacuum_step_hafnia_less_silica_eV": -1.687, "slab_gap_eV": 3.627, "highest_filled_state_shares": {"Si": 0.01, "O": 0.94, "Hf": 0.01, "Al": 0.04}, "lowest_empty_state_shares": {"Si": 0.0, "O": 0.4, "Hf": 0.59, "Al": 0.01}, "threshold_shift_V": 0.314, "largest_force_left_eV_per_angstrom": 0.045, "dopants": {"Al": {"effective_coordination_number": 3.93, "oxygen_bond_angstrom": 1.786, "share_of_its_oxygens_on_Si": 0.4, "share_of_its_oxygens_on_Hf": 0.6}}, "Si_O_Si_bridges": 42, "oxygens_on_one_Si": 12, "O_O_bonds": 0}, "structure_from_the_learned_potentials": {"cell_angstrom": [10.5, 10.5, 28.0], "elements": "Si Si Si O Si O Si O O O O Si Si Si Si O O Si O Si Si O O Si O Si O O Si O O Si O Si O Si Si O Si Si Si O O O O O O O O Si O O O O Si O O O O O O O O O O O O O O O O O O Hf Hf O O O O O O O O O Hf O O O O O O O O Hf O O O Hf O Hf O O Hf O Hf Hf Hf O O O Hf O O Hf Hf O O Hf O O Hf Hf O O O Hf Hf O O Hf Hf O Hf O O O O Hf Hf O O Hf O O O Al O Al O O O O O O O O Al O Al O Al Al Al Al", "tags": "10111100011101110101110110100110100001000111000001010100100100000101011121111211211122212221211122121122112222222211222211212111121121211212122111111111111111111111", "positions_angstrom": [[3.148, 6.403, 11.185], [4.583, 10.281, 6.012], [5.901, 5.698, 10.966], [9.306, 2.377, 11.789], [8.227, 8.968, 11.54], [8.459, 4.072, 9.962], [7.96, 3.932, 8.398], [3.571, 0.845, 5.254], [2.392, 4.998, 7.516], [1.583, 3.289, 13.127], [5.901, 6.646, 9.625], [5.161, 3.412, 15.92], [2.43, 1.911, 5.771], [2.137, 8.778, 12.696], [4.743, 2.859, 10.441], [2.924, 0.494, 9.587], [4.439, 0.126, 7.615], [1.857, 3.91, 11.574], [9.932, 1.533, 7.27], [9.51, 3.901, 11.188], [9.612, 1.032, 10.996], [4.539, 5.953, 11.811], [4.771, 2.489, 8.793], [1.63, 10.414, 10.318], [5.77, 4.106, 10.603], [3.667, 1.329, 8.417], [3.162, 6.263, 9.585], [2.744, 3.464, 5.343], [8.448, 7.494, 6.569], [4.432, 10.357, 16.85], [2.009, 10.146, 11.886], [3.612, 7.319, 6.299], [2.03, 5.493, 11.918], [7.721, 10.218, 5.831], [0.664, 5.128, 5.65], [2.115, 6.365, 8.348], [6.062, 6.389, 8.038], [9.348, 10.199, 11.926], [2.249, 4.91, 5.891], [8.604, 1.15, 8.124], [9.87, 1.815, 5.667], [3.197, 3.339, 10.884], [0.79, 9.206, 9.566], [9.034, 8.106, 10.394], [9.361, 3.34, 5.329], [0.924, 1.578, 5.202], [7.606, 2.42, 7.939], [9.434, 7.773, 7.847], [8.337, 8.736, 5.529], [10.226, 7.963, 9.252], [4.711, 6.505, 7.178], [2.855, 8.651, 14.211], [7.852, 10.403, 7.443], [7.038, 6.194, 11.944], [9.651, 4.77, 6.073], [9.295, 4.494, 7.646], [0.705, 6.65, 9.155], [6.132, 10.405, 5.485], [3.072, 6.178, 5.243], [9.491, 4.868, 12.446], [4.128, 8.732, 5.713], [7.008, 7.414, 7.263], [8.808, 6.131, 5.739], [6.715, 4.896, 8.027], [2.352, 7.602, 7.309], [0.169, 5.373, 15.118], [8.712, 0.802, 5.087], [2.947, 7.919, 11.619], [2.51, 1.845, 7.398], [8.73, 0.8, 9.675], [5.066, 1.521, 11.213], [0.556, 3.834, 10.631], [8.684, 1.686, 22.839], [8.22, 6.769, 18.832], [3.377, 10.355, 18.772], [2.932, 5.572, 14.728], [0.07, 8.569, 15.484], [8.654, 3.437, 20.885], [9.509, 8.745, 19.144], [5.494, 4.97, 15.944], [1.0, 8.672, 22.913], [4.516, 8.717, 19.284], [4.567, 2.962, 17.383], [1.371, 2.751, 15.591], [4.809, 5.174, 21.369], [8.688, 8.678, 22.849], [8.651, 10.425, 20.893], [9.93, 5.202, 19.239], [5.928, 3.428, 21.073], [3.438, 1.679, 22.851], [8.657, 6.936, 20.883], [1.892, 9.182, 18.363], [0.684, 6.931, 21.084], [8.547, 3.541, 18.852], [2.407, 1.696, 18.547], [7.468, 1.896, 18.708], [3.44, 8.669, 22.839], [7.398, 6.927, 22.465], [9.998, 1.839, 19.252], [10.064, 5.182, 21.37], [9.197, 3.012, 14.504], [4.341, 5.097, 19.142], [7.393, 3.432, 22.465], [3.405, 6.908, 20.891], [4.72, 6.958, 18.371], [0.278, 8.588, 17.483], [10.064, 8.677, 21.382], [3.399, 10.431, 20.894], [3.4, 3.419, 20.885], [3.438, 5.165, 22.845], [10.065, 1.68, 21.377], [0.998, 1.68, 22.907], [0.995, 5.18, 22.903], [7.396, 10.429, 22.473], [1.312, 6.987, 14.834], [4.113, 3.067, 14.756], [0.676, 3.43, 21.087], [2.149, 10.426, 22.483], [6.249, 8.675, 22.897], [0.678, 10.427, 21.099], [5.925, 1.174, 17.592], [0.767, 2.069, 17.527], [6.243, 5.178, 22.894], [7.193, 10.138, 17.678], [8.685, 5.186, 22.836], [0.35, 5.268, 17.355], [9.637, 9.71, 14.1], [0.731, 8.081, 13.117], [4.842, 1.327, 19.263], [2.148, 6.922, 22.476], [8.724, 0.167, 18.741], [0.402, 0.657, 13.93], [4.808, 1.679, 21.375], [7.321, 5.008, 18.756], [6.246, 1.685, 22.898], [6.553, 7.429, 18.139], [7.008, 1.726, 13.07], [4.816, 8.673, 21.372], [4.623, 9.154, 15.1], [5.924, 10.429, 21.088], [1.501, 6.92, 16.858], [2.148, 3.426, 22.474], [5.93, 6.924, 21.074], [1.844, 4.083, 18.012], [7.943, 5.85, 14.621], [9.19, 4.804, 14.166], [5.58, 7.414, 14.324], [6.015, 0.558, 12.307], [8.353, 0.279, 15.038], [9.77, 3.512, 17.216], [10.279, 0.195, 17.346], [6.839, 9.714, 11.361], [6.497, 2.388, 15.874], [4.194, 7.404, 16.49], [8.26, 8.303, 13.069], [0.616, 1.149, 10.469], [7.164, 6.901, 13.527], [5.186, 10.242, 13.689], [0.328, 2.334, 14.162], [9.51, 6.879, 17.348], [3.415, 3.519, 18.769], [7.748, 1.862, 14.566], [2.554, 3.772, 14.626], [4.58, 6.214, 15.215]]}, "structure_after_r2SCAN": {"cell_angstrom": [10.5, 10.5, 28.0], "elements": "Si Si Si O Si O Si O O O O Si Si Si Si O O Si O Si Si O O Si O Si O O Si O O Si O Si O Si Si O Si Si Si O O O O O O O O Si O O O O Si O O O O O O O O O O O O O O O O O O Hf Hf O O O O O O O O O Hf O O O O O O O O Hf O O O Hf O Hf O O Hf O Hf Hf Hf O O O Hf O O Hf Hf O O Hf O O Hf Hf O O O Hf Hf O O Hf Hf O Hf O O O O Hf Hf O O Hf O O O Al O Al O O O O O O O O Al O Al O Al Al Al Al", "tags": "10111100011101110101110110100110100001000111000001010100100100000101011121111211211122212221211122121122112222222211222211212111121121211212122111111111111111111111", "positions_angstrom": [[3.235, 6.414, 11.145], [4.583, 10.281, 6.012], [5.959, 5.655, 10.946], [9.461, 2.394, 11.76], [8.281, 8.961, 11.487], [8.493, 4.047, 9.95], [7.96, 3.932, 8.398], [3.571, 0.845, 5.254], [2.392, 4.998, 7.516], [1.672, 3.282, 13.009], [5.92, 6.634, 9.63], [5.321, 3.322, 15.719], [2.43, 1.911, 5.771], [2.255, 8.772, 12.604], [4.782, 2.854, 10.421], [2.961, 0.475, 9.579], [4.439, 0.126, 7.615], [1.914, 3.96, 11.49], [9.932, 1.533, 7.27], [9.602, 3.908, 11.116], [9.66, 1.035, 10.957], [4.595, 5.894, 11.794], [4.771, 2.489, 8.793], [1.654, 10.392, 10.266], [5.844, 4.07, 10.579], [3.667, 1.329, 8.417], [3.194, 6.263, 9.554], [2.744, 3.464, 5.343], [8.448, 7.494, 6.569], [4.66, 10.28, 16.697], [2.056, 10.143, 11.827], [3.612, 7.319, 6.299], [2.075, 5.542, 11.877], [7.721, 10.218, 5.831], [0.664, 5.128, 5.65], [2.115, 6.365, 8.348], [6.062, 6.389, 8.038], [9.408, 10.188, 11.867], [2.249, 4.91, 5.891], [8.604, 1.15, 8.124], [9.87, 1.815, 5.667], [3.259, 3.393, 10.83], [0.822, 9.18, 9.52], [9.08, 8.077, 10.373], [9.361, 3.34, 5.329], [0.924, 1.578, 5.202], [7.606, 2.42, 7.939], [9.434, 7.773, 7.847], [8.337, 8.736, 5.529], [10.252, 7.943, 9.23], [4.711, 6.505, 7.178], [2.97, 8.62, 14.113], [7.852, 10.403, 7.443], [7.123, 6.118, 11.904], [9.651, 4.77, 6.073], [9.295, 4.494, 7.646], [0.71, 6.621, 9.151], [6.132, 10.405, 5.485], [3.072, 6.178, 5.243], [9.605, 4.886, 12.364], [4.128, 8.732, 5.713], [7.008, 7.414, 7.263], [8.808, 6.131, 5.739], [6.715, 4.896, 8.027], [2.352, 7.602, 7.309], [0.341, 5.277, 14.969], [8.712, 0.802, 5.087], [3.124, 7.952, 11.542], [2.51, 1.845, 7.398], [8.724, 0.825, 9.678], [5.072, 1.523, 11.217], [0.635, 3.868, 10.521], [8.934, 1.596, 22.646], [8.448, 6.684, 18.645], [3.632, 10.268, 18.584], [3.095, 5.496, 14.585], [0.217, 8.484, 15.322], [8.903, 3.347, 20.691], [9.756, 8.658, 18.961], [5.67, 4.875, 15.728], [1.249, 8.582, 22.719], [4.761, 8.634, 19.102], [4.762, 2.872, 17.187], [1.559, 2.672, 15.433], [5.058, 5.085, 21.176], [8.937, 8.589, 22.655], [8.901, 10.336, 20.699], [10.18, 5.109, 19.062], [6.178, 3.338, 20.879], [3.688, 1.589, 22.658], [8.906, 6.847, 20.69], [2.138, 9.126, 18.142], [0.933, 6.841, 20.89], [8.793, 3.462, 18.664], [2.646, 1.621, 18.388], [7.726, 1.821, 18.464], [3.689, 8.58, 22.646], [7.647, 6.838, 22.272], [10.246, 1.754, 19.07], [10.313, 5.093, 21.177], [9.328, 2.973, 14.389], [4.598, 4.99, 18.961], [7.642, 3.342, 22.272], [3.654, 6.818, 20.698], [4.956, 6.864, 18.216], [0.51, 8.499, 17.301], [10.314, 8.588, 21.189], [3.648, 10.342, 20.701], [3.649, 3.329, 20.692], [3.687, 5.076, 22.652], [10.314, 1.59, 21.184], [1.247, 1.591, 22.714], [1.244, 5.091, 22.71], [7.645, 10.34, 22.28], [1.449, 6.898, 14.639], [4.266, 2.978, 14.56], [0.926, 3.34, 20.893], [2.398, 10.336, 22.289], [6.498, 8.586, 22.703], [0.927, 10.338, 20.906], [6.172, 1.096, 17.387], [1.002, 1.97, 17.367], [6.492, 5.089, 22.701], [7.406, 10.033, 17.541], [8.934, 5.097, 22.643], [0.6, 5.175, 17.185], [9.758, 9.674, 14.004], [0.861, 8.027, 12.963], [5.106, 1.254, 19.067], [2.397, 6.832, 22.283], [8.958, 0.078, 18.546], [0.511, 0.622, 13.83], [5.057, 1.59, 21.182], [7.565, 4.922, 18.583], [6.495, 1.595, 22.705], [6.786, 7.338, 17.939], [7.194, 1.638, 12.887], [5.065, 8.584, 21.179], [4.766, 9.077, 14.969], [6.173, 10.339, 20.895], [1.708, 6.85, 16.652], [2.398, 3.336, 22.28], [6.179, 6.835, 20.881], [2.096, 4.008, 17.844], [8.117, 5.84, 14.56], [9.324, 4.765, 14.079], [5.723, 7.362, 14.2], [6.097, 0.523, 12.2], [8.474, 0.241, 14.935], [10.021, 3.423, 17.044], [10.502, 0.111, 17.15], [6.888, 9.675, 11.272], [6.657, 2.314, 15.667], [4.378, 7.307, 16.367], [8.343, 8.287, 13.002], [0.645, 1.128, 10.381], [7.313, 6.856, 13.458], [5.318, 10.206, 13.599], [0.458, 2.304, 14.031], [9.75, 6.778, 17.183], [3.655, 3.417, 18.588], [7.902, 1.809, 14.393], [2.717, 3.704, 14.469], [4.732, 6.139, 15.071]]}, "run_times": ["melt and quench of 2 cells with the learned potential PET-MAD, 64 runs (164 atoms): 2,243 to 5,578 s each on 4 vCPUs (AMD EPYC, Intel Xeon).", "r²SCAN relaxation, 128 runs (164 atoms): 92 to 671 s each on 16 vCPUs (AMD EPYC, Intel Xeon).", "HSE06 single point, 4 runs (164 atoms): 344 to 856 s each on 16 vCPUs (AMD EPYC, Intel Xeon)."]}